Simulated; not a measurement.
{"formula": "Sr3Ta6Si4O26", "space_group": "P-62m", "property": "point defect", "of": {"defect": "Li on Sr's site"}, "method": {"name": "r²SCAN supercell at one k-point, searched from several starting structures in PBEsol, corrected for its size, and set against HSE06's band edges", "program": "VASP 6.6.1, with our DFT code for the band edges and the permittivity, and pydefect 0.10.1 for the correction", "known_error": "Twenty-four acceptors' levels were 0.26 eV from measured ones on average, and mostly too deep; formation energies were 0.5 eV off for Schottky and Frenkel pairs, nearly all in halides, and a like calculation of neutral oxygen vacancies was 0.8 eV off."}, "notes": ["Charges from +1 to −1 were calculated, in a supercell of 117 atoms whose images lie 11.7 Å apart. There, at one mean-value k-point, away from Γ, VASP relaxed eight defect structures with PBEsol, and then, with r²SCAN, the best at each charge that the defect held. A relaxation stops, often at its first step in the second functional, once it is predicted to gain under 4 meV more in the first or 8 meV in the second, and that gain is counted. One that runs out of steps may have up to 50 meV left. The size correction (after Kumagai and Oba) uses a static permittivity of 30 to 71 by axis.", "Only the nearest neighbours are listed, so longer bonds may be left out. In such a compound of Ta, HSE06's gap may be too wide as well as too narrow, and the levels' depths err with it. The edges' error also passes into the formation energies of charged states, and of those with a shallow or localised carrier.", "The remaining notes are on the crystal's structure and ground state.", "In a wide-gap oxide of Ti, V, Nb, Ta, Mo or W, the gap in r²SCAN is typically 0 to 15% below the measured edge of absorption, by our tests."], "caution": "Some of these results are doubtful; see the notes after them.", "structure": {"cell": {"a": 8.932, "c": 7.633}, "sites": [["Sr", "3f", 0.3993, 0, 0], ["Ta", "6i", 0.7616, 0, 0.255], ["Si", "4h", "1/3", "2/3", 0.2891], ["O", "2d", "1/3", "2/3", 0.5], ["O", "3f", 0.7848, 0, 0], ["O", "3g", 0.713, 0, 0.5], ["O", "6i", 0.187, 0, 0.2713], ["O", "12l", 0.1774, 0.6868, 0.2061]], "relaxed_in": "r²SCAN", "starting_structure": "a measured one from the Crystallography Open Database"}, "values": {"host_band_gap_eV": 4.71, "stable_charges": [-1], "further_charges_may_be_stable": true, "transition_levels": [], "formation_energy_with_fermi_level_at_valence_band_top_eV": {"-1": 3.07}, "formation_energy_with_fermi_level_in_mid_gap_eV": 0.71, "growth_for_these_energies": {"favours_the_defect": "most", "chemical_potentials_from_elements_at_0_K_eV": {"Li": -3.34, "Sr": -6.69}, "in_equilibrium_with": ["O₂ gas at 1000 K and 1 bar", "solid SiO₂ from the Materials Project", "solid SrTa₂O₆ from the Materials Project", "solid SrTa₄O₁₁ from the Materials Project", "solid LiTaSiO₅ from the Materials Project"]}}, "ground_state": {"method": "r²SCAN", "program": "our DFT code", "energy_above_hull_meV_per_atom": 5, "magnetic_order": "none"}, "notes_on_the_results": {"notes": ["Aligned by the mean electrostatic potential, HSE06's valence-band top lies 0.74 eV below r²SCAN's, and its conduction-band bottom 0.26 eV above r²SCAN's, whose gap is 3.70 eV with the supercell's settings. These values leave out spin–orbit coupling, which narrows the ground state's gap by 0.04 eV. Unless it is said below, a deep level stays put while those edges move, so its depth changes by that edge's shift.", "It isn't known whether the defect can turn positive.", "At a charge of −1, it has 5 O at 2.12 to 2.15 Å, where Sr had 12 O at 2.74 to 3.09 Å (of which 8 O are now 3.49 to 4.34 Å away), and lies 1.3 Å off the site. At a charge of 0 the defect has the localised hole. 76% of its orbital is on one O. The O's 2 bonds to Ta, of 1.95 Å, lengthen by 0.16 Å, and its bond to Sr, of 2.86 Å, shortens by 0.08 Å.", "These energies put the crystal 5 meV per atom above its competing phases of other formulas, which is within the functional's error, so it is taken as level with them, which narrows the chemical potentials' range or fixes them.", "The following capture's numbers are only for information, and aren't settled, since the energy of one of its two charges isn't. At a charge of 0 the defect can capture an electron from the conduction-band bottom, which frees 3.61 eV. The atoms then move, by 4.1 amu^½ Å in mass-weighted distance, and give 1.55 eV to phonons, so the emission peaks at 2.06 eV. Of that relaxation, 0.38 eV is the correction for the cell's size, mostly for the ions' polarisation beyond it. The motion and its forces are only those within the cell. By the forces that set off that motion, the phonons' mean energy is 58 meV, and so the Huang–Rhys factor is 27. That makes the band 0.71 eV wide at half its height in the cold, and 0.79 eV at 300 K. The two states' parabolas cross 0.68 eV up, which is the classical barrier to capture without light. Any error in HSE06's gap passes into these energies.", "A hole traps itself beside it by 1.09 eV, and in the perfect crystal by 1.05 eV, so the defect hardly binds it, and the energy and levels at a charge of 0 aren't counted.", "These numbers aren't settled, and are only for information. With the Fermi level at the valence-band top, the formation energy came out at 1.97 eV at a charge of 0. A localised carrier's energy is from an orbital of the distorted cell without it, and moves with its band edge from r²SCAN to HSE06. Counted from the valence-band top, the runs put the level (0/−1) at 1.09 eV.", "O₂ is taken as no richer than at 1000 K and 1 bar, and all else is at 0 K. With the Fermi level less than 1.64 eV below the conduction-band bottom its energy is below zero, so it would form until it had pushed the Fermi level back."]}, "run_times": {"this_property": ["Our DFT code, HSE06 single point (39 atoms, 3×3×3 k-mesh): 2.5 min on 16 vCPUs (AMD EPYC).", "Our DFT code, r²SCAN single point with band energies (39 atoms, 4×4×4 k-mesh, bands at 4 k-points): 16 s on 16 vCPUs (AMD EPYC).", "Our DFT code, r²SCAN DFPT Γ-point phonons, permittivity and Born charges with their ground state (39 atoms, 3×3×3 k-mesh, further k-points of its own for the field's response): 2.7 min on 16 vCPUs (AMD EPYC).", "pydefect, finite-size charge corrections, 16 runs: 2 to 4 s each on 4 vCPUs (AMD EPYC), summing to 50 s.", "Its runs, timed or not, include those on the perfect crystal, and any on an element, but not those behind its hull of competing phases."]}}